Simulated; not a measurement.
{"formula": "ErPtSn", "space_group": "P-62m", "property": "Mössbauer parameters", "of": {"nucleus": "119Sn"}, "method": {"name": "r²SCAN", "program": "our DFT code", "known_error": "In our tests its isomer shifts missed 27 measured ones by 0.12 mm/s on average, and its splittings were typically a quarter off, and too large for tin(II)."}, "notes": ["The parameters are for atoms at rest. Velocities are for the γ ray of 23.87 keV. The splitting has the sign of eQVzz, for the excited level's tabulated quadrupole moment Q of −132 mb (Stone, IAEA, INDC(NDS)-0833, 2021).", "The isomer shift is against CaSnO₃ or SnO₂, from the density at the nucleus by a straight line that is fitted to the measured shifts of 27 sites. How well it ranks similar crystals hasn't been tested. Any hyperfine field from the 4f moments of Er is left out.", "Spin–orbit coupling is left out, which can move the gradients at and beside Pt and Sn. In our tests it moved some heavy elements' by next to nothing, and Bi's in Bi₂Se₃ by over half.", "The remaining notes are on the crystal's structure and ground state.", "Er is calculated as trivalent, with its 4f electrons held in the core, so their moment and levels are left out. Its PAW file is pslibrary's, regenerated with an added f projector that was set by agreement with VASP.", "The ground state's values with spin–orbit coupling are our DFT code's without it, plus the changes that VASP finds in r²SCAN, since our DFT code can't add it with our PAW files that hold 4f electrons in the core."], "caution": "The crystal's structure or ground state is in some doubt; see the notes after the results.", "structure": {"cell": {"a": 7.437, "c": 3.973}, "sites": [["Er", "3f", 0.4046, 0, 0], ["Pt", "1a", 0, 0, 0], ["Pt", "2d", "1/3", "2/3", 0.5], ["Sn", "3g", 0.74, 0, 0.5]], "relaxed_in": "r²SCAN", "starting_structure": "a calculated one from the Materials Project"}, "values": {"sites": {"Sn": {"isomer_shift_mm_per_s": 1.6, "quadrupole_splitting_mm_per_s": -0.65, "Vzz_1e21_V_per_m2": 7.32, "asymmetry": 0.63, "Vzz_axis": "at right angles to c"}}}, "ground_state": {"method": "r²SCAN", "program": "our DFT code", "energy_above_hull_meV_per_atom": 0, "magnetic_order_without_4f_moments": "none"}, "notes_on_the_results": {"notes": ["By Löwdin's projections, Sn's valence shell holds 1.34 s and 2.99 p electrons, of which the p orbital along the axis of Vzz holds 0.92 electrons, and the two across it 1.04 each on average. These counts move charge from anions to cations, so they compare only between sites with like neighbours, and to about 0.03 electron. In our tests an imbalance of under 0.2 electron followed the gradient poorly. In a few test crystals an s electron was worth about +3.6 mm/s of shift, and a p electron −0.4.", "The remaining notes are on the crystal's structure and ground state.", "Learned potentials relaxed some other structures of this formula and put them higher, and DFT didn't calculate them, so one may still be lower."]}, "run_times": {"this_property": ["Our DFT code, r²SCAN single point with electric field gradients (9 atoms, 2,541 k-points): 24 s on 16 vCPUs (AMD EPYC).", "Our DFT code, r²SCAN single point with electric field gradients (9 atoms, 1,296 k-points): 44 s on 4 vCPUs (AMD EPYC).", "Our DFT code, r²SCAN single point (9 atoms, 637 k-points): 39 s on 4 vCPUs (AMD EPYC).", "Together these used 12 vCPU-minutes."]}}